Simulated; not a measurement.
{"formula": "Mg6In2Al", "space_group": "P-62m", "property": "plasma frequency and Fermi velocity", "method": {"name": "r²SCAN", "program": "The DFT code and BoltzTraP2 26.3.1", "known_error": "In our tests on 28 metals, its plasma frequencies missed the measured ones by 13% in the median and were mostly too high, most of all in the magnets Fe and FeSn, at 1.7 and 2.6 times the measured."}, "notes": ["BoltzTraP2 interpolated the bands from 3744 irreducible k-points. The sums over the Fermi surface are at 300 K, without spin–orbit coupling. The plasma frequency is Drude's, unscreened. All electrons are taken to have one mean free path λ, which isn't calculated. Correlations that make electrons heavier are left out."], "structure": {"cell": {"a": 8.25, "c": 3.336}, "sites": [["Mg", "3f", 0.2844, 0, 0], ["Mg", "3g", 0.6355, 0, 0.5], ["In", "2c", "1/3", "2/3", 0], ["Al", "1b", 0, 0, 0.5]], "relaxed_in": "r²SCAN", "starting_structure": "a calculated one from the Alexandria database"}, "values": {"plasma_frequency_eV": 6.24, "rms_fermi_velocity_1e5_m_per_s": 9.69, "resistivity_times_mean_free_path_1e-16_ohm_m2": 13.3, "lowest_plasma_frequency_eV": 5.65, "highest_plasma_frequency_eV": 7.27, "resistivity_times_mean_free_path_along_best_axis_1e-16_ohm_m2": 10.2, "resistivity_times_mean_free_path_along_worst_axis_1e-16_ohm_m2": 15.6}, "ground_state": {"method": "r²SCAN", "program": "dft", "energy_above_hull_meV_per_atom": 11, "magnetic_order": "none"}, "notes_on_the_results": {"notes": ["The plasma frequency is 5.65 eV in the ab plane and 7.27 along c, with a root mean square of 6.24. On their own k-mesh, these sums have 0.35 states per eV and atom at the Fermi level.", "The resistivity times λ is 15.6 × 10⁻¹⁶ Ω m² in the ab plane and 10.2 along c, with a harmonic mean of 13.3."]}, "run_times": {"this_property": ["r²SCAN single point with band energies (9 atoms, 300 k-points, bands at 56 k-points): 19 s on 4 vCPUs (AMD EPYC).", "r²SCAN single point with band energies, 11 runs (9 atoms, 300 k-points): from 10 s (bands at 110 k-points) to 60 s (bands at 1,872 k-points) on 16 vCPUs (AMD EPYC), summing to 4.4 min.", "BoltzTraP2, band interpolation and Boltzmann transport, 5 runs (9 atoms, 7 bands): from 11 s (110 irreducible k-points) to 25 s (1,456 irreducible k-points) on 4 vCPUs (AMD EPYC), summing to 77 s.", "BoltzTraP2, band interpolation and Boltzmann transport (9 atoms, 7 bands, 3,744 irreducible k-points): 1.7 min on 32 vCPUs (AMD EPYC).", "Together these used 2.2 vCPU-hours."]}}